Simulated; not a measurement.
{"formula": "CuAlTeSe", "space_group": "Cc", "property": "point defect", "of": {"defect": "Si on Al's site"}, "method": {"name": "DD-RSH-CAM supercell at one k-point, with the atoms held where r²SCAN left them after a search in PBEsol, and corrected for its size", "program": "VASP 6.6.1, with our DFT code for the band gap and the permittivities, and pydefect 0.10.1 for the correction", "known_error": "Seventeen donors' levels were 0.19 eV from measured ones on average, but the six deeper than 0.1 eV were 0.4 off and the worst 1.7."}, "notes": ["Charges from +1 to −3 were calculated, in a supercell of 48 atoms whose images lie 10.8 Å apart. There, at one mean-value k-point, away from Γ, VASP relaxed 21 defect structures with PBEsol, and then, with r²SCAN, the best at each charge that the defect held. A relaxation stops, often at its first step in the second functional, once it is predicted to gain under 4 meV more in the first or 8 meV in the second, and that gain is counted. One that runs out of steps may have up to 50 meV left. The size correction (after Kumagai and Oba) uses a static permittivity of 9.6 to 9.9 by axis.", "Only the nearest neighbours are listed, so longer bonds may be left out.", "The remaining notes are on the crystal's structure and ground state.", "r²SCAN puts Cu's and Ag's filled d levels too high, so such a compound's gap is typically 0.6 to 1.1 eV too narrow, and can close."], "caution": "Some of these results are doubtful; see the notes after them.", "structure": {"cell": {"a": 8.228, "b": 8.225, "c": 7.037, "beta": 124.99}, "sites": [["Cu", "4a", 0, 0.1375, 0], ["Al", "4a", 0.0245, 0.3869, 0.499], ["Te", "4a", 0.1355, 0.1218, 0.7498], ["Se", "4a", 0.1385, 0.3758, 0.2491]], "relaxed_in": "r²SCAN", "starting_structure": "a calculated one from the Open Quantum Materials Database"}, "values": {"host_band_gap_eV": 2.72, "stable_charges": [1, 0, -1], "transition_levels": [{"charges": "+1/0", "above_valence_band_eV": 1.76, "below_conduction_band_eV": 0.96}, {"charges": "0/-1", "above_valence_band_eV": 1.81, "below_conduction_band_eV": 0.91}]}, "ground_state": {"method": "r²SCAN", "program": "our DFT code", "energy_above_hull_meV_per_atom": 16, "magnetic_order": "none"}, "notes_on_the_results": {"notes": ["VASP then ran DD-RSH-CAM on five of the defect's structures and on the perfect cell, with the atoms held. Those are the states that were stable in r²SCAN or might become so, and the hybrid hasn't tested any other charge. The valence-band top is the perfect cell's highest level, moved by r²SCAN's step from its k-point to the true top, and the gap of 2.7 eV is DD-RSH-CAM's by our DFT code. These values leave out spin–orbit coupling, which narrows the ground state's gap by 0.05 eV. DD-RSH-CAM's share of exact exchange falls from 100% at short range to 13% at long range, which is the inverse of the crystal's electronic permittivity, and is half way between at 0.4 Å. In our tests DD-RSH-CAM gives Cu₂O its measured gap, but makes those of CuCl, CuBr and CuI 0.5 to 0.8 eV too wide.", "As the Fermi level rises through the gap, the defect's charge goes from +1 to 0, then −1. (+1/0) lies 1.76 eV above the valence-band top and 0.96 eV below the conduction-band bottom. (0/−1) lies 1.81 eV above the valence-band top and 0.91 eV below the conduction-band bottom.", "Counting from the valence-band top, the study from r²SCAN's energies, in HSE06's gap of 2.2 eV, has (+1/0) at 1.43 eV; (0/−1) at 1.47 eV. That puts (+1/0) 0.73 eV and (0/−1) 0.69 eV below HSE06's conduction-band bottom.", "At a charge of +1, it has 2 Se at 2.37 Å and 2 Te at 2.56 Å, where Al had 2 Se at 2.43 Å and 2 Te at 2.62 Å. At a charge of 0, with one unpaired electron and 82% of the atoms' spin on one Si, two Se and two Te, it has 2 Se at 2.50 Å and 2 Te at 2.66 Å, where Al had 2 Se at 2.43 Å and 2 Te at 2.62 Å. At a charge of −1, it has 2 Se at 2.52 Å, 2 Cu at 2.53 to 2.86 Å and 1 Te at 2.71 Å, where Al had 2 Se at 2.43 Å and 2 Te at 2.62 Å (of which 1 Te is now 4.10 Å away), and lies 1.7 Å off the site.", "The charge 0 is stable by only 0.03 eV, which is within this method's error, so it may not be stable at all."]}, "run_times": {"this_property": ["Our DFT code, r²SCAN DFPT permittivity and Born charges with their ground state (8 atoms, 75 k-points, 320-point k-mesh for the density and further k-points of its own for the field's response): 65 s on 16 vCPUs (AMD EPYC).", "Our DFT code, RPA@r²SCAN dielectric matrix at one q-point with its ground state (8 atoms, 4 k-points, 814 empty bands, 150 eV screening cutoff): 33 s on 16 vCPUs (Intel Xeon).", "Our DFT code, DD-RSH-CAM single point (8 atoms, 60 k-points): 2.3 min on 16 vCPUs (Intel Xeon).", "Our DFT code, DD-RSH-CAM's screened stand-in single point with band energies (8 atoms, 60 k-points, bands at 3 k-points): 4.9 min on 16 vCPUs (Intel Xeon).", "Our DFT code, r²SCAN single point (8 atoms, 60 k-points): 10 s on 4 vCPUs (Intel Xeon).", "Our DFT code, HSE06 single point with band energies (8 atoms, 60 k-points, bands at 3 k-points): 89 s on 16 vCPUs (Intel Xeon).", "Our DFT code, r²SCAN single point with band energies (8 atoms, 100 k-points, bands at 4 k-points): 20 s on 4 vCPUs (Intel Xeon).", "Our DFT code, r²SCAN DFPT Γ-point phonons, permittivity and Born charges with their ground state (8 atoms, 75 k-points, 320-point k-mesh for the density and further k-points of its own for the field's response): 83 s on 16 vCPUs (AMD EPYC).", "pydefect, finite-size charge corrections, 32 runs: 2 to 5 s each on 4 vCPUs, summing to 78 s.", "Its runs, timed or not, include those on the perfect crystal, and the semilocal search for the defect's structures."]}}